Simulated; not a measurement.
{"formula": "CuSeO3", "space_group": "C2/m", "property": "Bader charges", "method": {"name": "r²SCAN+U+rVV10 (U = 3 eV on Cu), with Bader's analysis of the density", "program": "our DFT code", "known_error": "In our tests on over 100 crystals, our DFT code's and VASP's mean charges of an element differed by 0.01 e in the median, and by about 0.3 e at most, in perchlorates, where our DFT code's match a calculation with all the electrons."}, "notes": ["A Bader charge is not an oxidation state: in a salt it's usually smaller, and in an alloy it also counts how the atoms share the space.", "Our own script averages the atoms' charges, and gives any maximum of the density on a bond between two like atoms of a non-metal or metalloid to those atoms.", "The remaining notes are on the crystal's structure and ground state.", "In our tests on ten oxides and oxychlorides of divalent Cu, the gap in r²SCAN with a U missed measured ones by 0.4 eV on average, and was from 1.0 too narrow to 0.4 too wide.", "r²SCAN+U+rVV10 can choose the wrong magnetic order, or give one to a crystal that really has none."], "values": {"mean_charges_e": {"Cu": 1.23, "Se": 2.1, "O": -1.11}, "mean_basin_volumes_Å3": {"Cu": 11.6, "Se": 15.2, "O": 14.0}}, "structure": {"cell": {"a": 6.441, "b": 7.086, "c": 6.939, "beta": 119.48}, "sites": [["Cu", "4e", 0.25, 0.25, 0], ["Se", "4i", 0.1565, 0, 0.3455], ["O", "4i", 0.1386, 0, 0.8783], ["O", "8j", 0.259, 0.1925, 0.2748]], "relaxed_in": "r²SCAN+U+rVV10 (U = 3 eV on Cu)", "starting_structure": "a calculated one from the Alexandria database"}, "ground_state": {"method": "r²SCAN+U+rVV10", "program": "our DFT code", "energy_above_hull_meV_per_atom": 27, "magnetic_order": "antiferromagnetic"}, "notes_on_the_results": {"notes": ["The remaining notes are on the crystal's structure and ground state.", "The crystal lies 27 meV per atom above another structure of this formula, one from the Materials Project in space group Pbca."]}, "run_times": {"this_property": ["Our DFT code, r²SCAN+U+rVV10 single point with Bader charges (10 atoms, 288 k-points, spin-polarised): 31 s on 16 vCPUs (AMD EPYC)."]}}